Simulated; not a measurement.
{"formula": "CuMn2InSe4", "space_group": "I-42m", "property": "refractive index and optical absorption", "method": {"name": "r²SCAN+rVV10 by independent particles, moved to HSE06's gap, without excitons, local fields, phonons or spin–orbit coupling", "program": "dft", "known_error": "We have no test on magnets, and in our tests on 54 other crystals with direct gaps over 1.2 eV, it missed the refractive index measured below the gap by 3% on average."}, "notes": ["In a magnet one shift for all transitions is crude, and those within an ion's own shell, which colour many such crystals, are missing.", "Spin–orbit coupling, which is left out, may change the gap and this spectrum.", "The onsets share the error of HSE06's gap. In our tests on 44 magnetic insulators of 3d metals, HSE06 missed the measured gap, mostly an edge of absorption, by 0.7 eV on average, and was usually too wide.", "The remaining notes are on the crystal's structure and ground state.", "Without a U, the gap in r²SCAN+rVV10 of a compound with moments on an open d shell can be several times too narrow.", "r²SCAN+rVV10 can choose the wrong magnetic order, or give one to a crystal that really has none."], "caution": "Some of these results are doubtful; see the notes after them.", "structure": {"cell": {"a": 5.783, "c": 11.627}, "sites": [["Cu", "2a", 0, 0, 0], ["Mn", "4d", 0, 0.5, 0.25], ["In", "2b", 0, 0, 0.5], ["Se", "8i", 0.2359, 0.2359, 0.1246]], "relaxed_in": "r²SCAN+rVV10", "starting_structure": "a calculated one from the Alexandria database"}, "values": {"refractive_index_at_long_wavelengths": 2.64, "electronic_permittivity": 6.99, "refractive_index_at_589_nm": 3.07, "refractive_index_at_589_nm_by_polarisation": {"across c": 3.09, "along c": 3.05}, "birefringence_at_long_wavelengths": 0.026, "birefringence_at_589_nm": 0.043, "abbe_number": null, "onset_of_direct_absorption_at_1_per_μm_eV": 1.97, "onset_above_band_gap_eV": 0.02, "onset_of_direct_absorption_at_10_per_μm_eV": 2.65, "direct_absorption_at_589_nm_per_μm": 3.4, "efficiency_of_an_ideal_solar_cell_0.5_μm_thick_by_direct_absorption_percent": 23.0}, "ground_state": {"method": "r²SCAN+rVV10", "program": "dft", "energy_above_hull_meV_per_atom": 17, "magnetic_order": "antiferromagnetic"}, "notes_on_the_results": {"notes": ["Every transition is moved up by 0.74 eV, which makes the least direct gap 1.94 eV, as in HSE06. That is also its band gap.", "The transition across r²SCAN+rVV10's least direct gap, at Γ, is allowed: its Kane energy 2|p|²/m is 3.60 eV, as a mean over polarisations (3.8 across c and 3.3 along c). That is summed over the 3 transitions within about 0.03 eV of the lowest.", "The polarisations' onsets lie close together: their spread, from where one reaches 1 per μm to where all do, is 0.01 eV.", "Up to 9 eV, the mean ε₂, smoothed, has 5 peaks, of which the lowest in energy and the most prominent are 5.3 at 2.9 eV, 8.8 at 3.8 eV, 6.8 at 5.4 eV and 7.3 at 7.7 eV.", "Light of 589 nm lies above the direct gap, so the index there is the real part of a complex one, which we haven't tested and which can change fast with the wavelength. The mean index rises by 0.2421 from 656 to 486 nm, for an Abbe number of 8.6, which doesn't count, since the crystal absorbs at or near those wavelengths.", "Sunlight (AM1.5G) offers 15.9 mA/cm² above the band gap of 1.94 eV, of which a film 500 nm thick on a mirror, with no reflection at its front, absorbs 15.2. With only the radiative loss of a perfect absorber with that gap, a film's efficiency would be 23.0%."]}, "run_times": {"this_property": ["HSE06 single point with band energies (8 atoms, 32 k-points, bands at 3 k-points, spin-polarised): 53 s on 16 vCPUs (AMD EPYC).", "r²SCAN+rVV10 single point with independent-particle optics, 2 runs (8 atoms, 200 k-points, spin-polarised): 1.8 min (1 k-point for the optics, 23 empty bands) and 11 min (47 empty bands) on 4 vCPUs (AMD EPYC).", "Together these used 65 vCPU-minutes."]}}